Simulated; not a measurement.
{"formula": "C12H20CoN10O6", "space_group": "P-1", "property": "Bader charges", "method": {"name": "r²SCAN+rVV10, with Bader's analysis of the density", "program": "our DFT code", "known_error": "In our tests on over 100 crystals, our DFT code's and VASP's mean charges of an element differed by 0.01 e in the median, and by about 0.3 e at most, in perchlorates, where our DFT code's match a calculation with all the electrons."}, "notes": ["Sites are numbered by element in the order of the structure's list, and are given only where an element's atoms differ by 0.05 e or more.", "A Bader charge is not an oxidation state: in a salt it's usually smaller, and in an alloy it also counts how the atoms share the space.", "Our own script averages the atoms' charges, and gives any maximum of the density on a bond between two like atoms of a non-metal or metalloid to those atoms.", "The remaining notes are on the crystal's structure and ground state.", "Without a U, the gap in r²SCAN+rVV10 of a compound with moments on an open d shell can be several times too narrow.", "r²SCAN+rVV10 can choose the wrong magnetic order, or give one to a crystal that really has none."], "caution": "The crystal's structure or ground state is in some doubt; see the notes after the results.", "values": {"mean_charges_e": {"Co": 1.45, "C": 0.35, "O": -1.28, "N": -0.63, "H": 0.42}, "charges_of_unlike_sites_e": {"C1": 0.54, "C2": 0.54, "C3": -0.01, "C4": 0.0, "C5": 0.01, "C6": 1.02, "N1": -1.33, "N2": -0.74, "N3": -0.17, "N4": -0.74, "N5": -0.18, "H1": 0.09, "H2": 0.09, "H3": 0.63, "H4": 0.1, "H5": 0.63, "H6": 0.1, "H7": 0.64, "H8": 0.65, "H9": 0.63, "H10": 0.63}, "mean_basin_volumes_Å3": {"Co": 9.2, "C": 9.7, "O": 17.5, "N": 13.7, "H": 3.4}}, "structure": {"cell": {"a": 6.975, "b": 7.695, "c": 8.555, "alpha": 92.51, "beta": 89.36, "gamma": 100.13}, "sites": [["Co", "1a", 0, 0, 0], ["C", "2i", 0.134, 0.1115, 0.6752], ["C", "2i", 0.1595, 0.3458, 0.8533], ["C", "2i", 0.1842, 0.2219, 0.5527], ["C", "2i", 0.2109, 0.4658, 0.7382], ["C", "2i", 0.2212, 0.4044, 0.583], ["C", "2i", 0.2666, 0.5288, 0.4589], ["O", "2i", 0.171, 0.1579, 0.1643], ["O", "2i", 0.2134, 0.8384, 0.9725], ["O", "2i", 0.4831, 0.9046, 0.7473], ["N", "2i", 0.1184, 0.1708, 0.8237], ["N", "2i", 0.2421, 0.4906, 0.3052], ["N", "2i", 0.2976, 0.6432, 0.2366], ["N", "2i", 0.3357, 0.7013, 0.4849], ["N", "2i", 0.3537, 0.7682, 0.3442], ["H", "2i", 0.1036, 0.9695, 0.6551], ["H", "2i", 0.1468, 0.3911, 0.9741], ["H", "2i", 0.1773, 0.2823, 0.2017], ["H", "2i", 0.1945, 0.1659, 0.4354], ["H", "2i", 0.2511, 0.7648, 0.0535], ["H", "2i", 0.235, 0.6054, 0.7697], ["H", "2i", 0.3009, 0.1315, 0.1888], ["H", "2i", 0.3231, 0.8707, 0.8996], ["H", "2i", 0.4318, 0.8321, 0.6532], ["H", "2i", 0.4681, 0.9747, 0.2897]], "relaxed_in": "r²SCAN+rVV10", "starting_structure": "a measured one from the Crystallography Open Database"}, "ground_state": {"method": "r²SCAN+rVV10", "program": "our DFT code", "energy_above_hull_meV_per_atom": 195, "magnetic_order": "ferromagnetic", "kind_of_order_is_decided_in_this_method": false}, "notes_on_the_results": {"notes": ["The basins leave out 3% of the cell, where the density is under 0.001 electrons per bohr³.", "The remaining notes are on the crystal's structure and ground state.", "Its volume ends 6% smaller than in the measured structure from which it began. The calculation leaves out thermal and zero-point expansion.", "The magnetic order is undecided, since the lowest states are too close to rank with confidence."]}, "run_times": {"this_property": ["Our DFT code, r²SCAN+rVV10 single point with Bader charges (49 atoms, 96 k-points, spin-polarised): 96 s on 16 vCPUs (Intel Xeon)."]}}